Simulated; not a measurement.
{"formula": "AgAl3(BO3)4", "space_group": "R32", "property": "surface energy and work function", "of": {"face": "(1 1 -2 0)", "terminations": ["O, with 2 O at 0.16 Å and Al at 0.31 Å beneath it as cut", "4 O, with 2 Al at 0.15 Å beneath it as cut"]}, "method": {"name": "r²SCAN on a slab", "program": "dft", "known_error": "In our r²SCAN tests on four faces of Fe and Ni, work functions were 0.25 to 1.0 eV too low, and Fe's mean surface energy matched measurement; other magnets' are untested."}, "notes": ["The slab was started in the crystal's magnetic order, and no other was tried at the face.", "The surface stress is rough: in our test on one face of a metal, it went from 0.8 to 1.9 N/m with the mesh and the thickness.", "The moments are sizes, for each element's outermost atoms, however deep those lie. Each is within a sphere whose radius is about 0.4 of its atom's shortest bond, so a change in that bond at the face changes the value by that alone.", "The cut breaks 15.6 Al–O (1.90 to 1.91 Å) and 5.2 Ag–O (2.34 Å) bonds per nm², for the two new faces together.", "The slab's two sides differ, so its energy and stress are their means, and any pair of numbers is in the order of the terminations.", "The slab is bare and stoichiometric. A learned potential (PET-OMat) chose its cut and starting positions, from which r²SCAN relaxed it, with its middle held. A reconstruction may have been missed, and no other thickness was tried.", "The remaining notes are on the crystal's structure and ground state.", "Without a U, r²SCAN can turn an insulating oxide or halide with moments into a metal.", "r²SCAN can give a metal moments that are too large, or that the real one lacks, and can choose the wrong order."], "values": {"mean_surface_energy_J_per_m2": 1.29, "work_function_eV": [7.54, 7.62], "mean_tensile_surface_stress_averaged_over_directions_N_per_m": 1.5, "outer_atoms_move_out_from_slab_middle_A": [{"O": 0.05}, {"O": {"least": 0.07, "greatest": 0.19}}], "moment_within_spheres_of_topmost_atoms_μB": [{"Ag": 0.42}, {"Ag": 0.19}], "their_moment_within_spheres_in_the_crystal_μB": [{"Ag": 0.55}, {"Ag": 0.55}]}, "structure": {"cell": {"a": 9.288, "c": 7.173}, "sites": [["Ag", "3a", 0, 0, 0], ["Al", "9d", 0.5588, 0, 0], ["B", "3b", 0, 0, 0.5], ["B", "9e", 0.445, 0, 0.5], ["O", "9e", 0.5918, 0, 0.5], ["O", "9e", 0.8517, 0, 0.5], ["O", "18f", 0.0352, 0.2222, 0.1865]], "relaxed_in": "r²SCAN", "starting_structure": "a calculated one from the Alexandria database", "slab": {"atoms": 60, "thickness_A": 13.9, "surface_cell": {"a": 5.87, "b": 7.18, "gamma": 114.2}}}, "ground_state": {"method": "r²SCAN", "program": "dft", "energy_above_hull_meV_per_atom": 59, "magnetic_order": "ferromagnetic"}, "run_times": {"this_property": ["The learned potential PET-OMat, first guess at the structure, which DFT may not use (20 atoms): 12 s on 4 vCPUs (Intel Xeon).", "The learned potential PET-OMat, screening and relaxations of candidate slabs, 4 runs: from 75 s (at most 96 atoms, 1 face) to 18 min (at most 200 atoms, 7 faces) on 16 vCPUs, summing to 26 min.", "r²SCAN relaxation in a fixed cell, 5 runs (spin-polarised, cell with vacuum): from 1.9 min (40 atoms, 49 k-points, 6 steps) to 8.7 min (60 atoms, 42 k-points, 6 steps) on 16 vCPUs, summing to 26 min.", "r²SCAN single point, 6 runs (spin-polarised): from 2.1 min (20 atoms, 1,120 k-points) to 6.8 min (60 atoms, 80 k-points, cell with vacuum) on 16 vCPUs, summing to 23 min.", "Together these used 20 vCPU-hours.", "These runs were for 3 cuts of its faces together."]}}